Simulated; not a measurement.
{"formula": "Nb3V2W4", "space_group": "P-3m1", "property": "Bader charges", "method": {"name": "r²SCAN, with Bader's analysis of the density", "program": "our DFT code", "known_error": "In our tests on over 100 crystals, our DFT code's and VASP's mean charges of an element differed by 0.01 e in the median, and by about 0.3 e at most, in perchlorates, where our DFT code's match a calculation with all the electrons."}, "notes": ["Sites are numbered by element in the order of the structure's list, and are given only where an element's atoms differ by 0.05 e or more.", "A Bader charge is not an oxidation state: in a salt it's usually smaller, and in an alloy it also counts how the atoms share the space.", "Our own script averages the atoms' charges, and gives any maximum of the density on a bond between two like atoms of a non-metal or metalloid to those atoms.", "Electrons between the atoms, as in an electride, count as an atom's unless the density has a maximum there.", "The values leave out spin–orbit coupling."], "values": {"mean_charges_e": {"Nb": 0.49, "V": 0.75, "W": -0.74}, "charges_of_unlike_sites_e": {"Nb1": 0.6, "Nb2": 0.43, "W1": -0.79, "W2": -0.7}, "mean_basin_volumes_Å3": {"Nb": 14.7, "V": 10.9, "W": 19.3}}, "structure": {"cell": {"a": 4.475, "c": 8.246}, "sites": [["Nb", "1a", 0, 0, 0], ["Nb", "2d", "1/3", "2/3", 0.4403], ["V", "2d", "1/3", "2/3", 0.7832], ["W", "2c", 0, 0, 0.3308], ["W", "2d", "1/3", "2/3", 0.1107]], "relaxed_in": "r²SCAN", "starting_structure": "a calculated one from the Alexandria database"}, "ground_state": {"method": "r²SCAN", "program": "our DFT code", "energy_above_hull_meV_per_atom": 65, "magnetic_order": "none"}, "run_times": {"this_property": ["Our DFT code, r²SCAN single point with Bader charges (9 atoms, 726 k-points): 37 s on 4 vCPUs (AMD EPYC)."]}}